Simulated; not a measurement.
{"material": "BeAu on GaN(000-1)", "family": "contacts to nitride semiconductors", "design": {"semiconductor": "GaN", "face": "(000-1)", "contact": "BeAu"}, "name": "BeAu on GaN(000-1)", "semiconductor": "GaN", "semiconductor_face": "(000-1)", "contact": "BeAu", "contact_structure": "relaxed from COD 1510595", "contact_space_group": "P2_13", "spin": "none, so any magnetic order is left out", "terminating_element": null, "segregated_element": null, "method": "Periodic cells of alternating semiconductor and contact, each with two interfaces and its own orientation of the contact, which takes the strain. The learned potential PET-MAD chose each cell's endings and arrangement. Our DFT code then relaxed all but the semiconductor's middle in r²SCAN (PAW, 480 eV). A barrier joins r²SCAN's Fermi level to the bulk's HSE06 band edges through the electrostatic potential in that middle, with spin–orbit coupling in the valence edge. It is the named face's, and the interface energy is the mean of that face's and the opposite one's. The interface energy is against the bulk semiconductor and the strained contact, whose strain energy is the learned potential's, at the chemical potentials given, which are in the middle of any range that is left free, and against the pure element for any added atoms. That with no reservoir has each cell at the potentials that favour it least, of those that the two crystals allow. A relaxation has settled once its forces are under 0.12 eV/Å and the next step promises under 0.03 eV, or once they are under 0.35 eV/Å and two steps have gained under 0.03 eV.", "check_against_measurements": {"summary": "This method failed its comparison with measurements on such contacts. Against published electron barriers of 13 contacts on GaN and AlN, it was 1.16 eV off (root mean square), though studies of n-type and p-type layers differ by more than that among themselves. Within one study, the difference between two contacts was 1.00 eV off, which is worse than the 0.42 eV of predicting none. AlGaN₂, BN, most compounds and interface energies are unchecked. That comparison came before the search was made to favour stoichiometric faces, and a rerun of most of its cases was still worse than predicting none. The calculated gaps of GaN and AlN are 3.15 and 5.61 eV, against a measured 3.43 (Liu et al., MRS Proceedings) and 6.02 (Physical Review B 82, 075208, 2010). So these values are this method's, and aren't known to be a real contact's.", "properties": {}}, "notes": ["with one cell, the barrier is that of the arrangement found, and another search could give a different one", "on this polar face the barrier is rough, as the potential's slope in the semiconductor's middle is followed in a straight line to the face", "every interface is clean and at 0 K; the search lets the outer 3 to 4 Å of each crystal mix, which for a reactive metal can take up most or all of the contact, as that may be only 11 Å thick", "the search is short and can miss the lowest arrangement, and the barriers have no image lowering or band bending", "the k-mesh is shifted to leave out the zone's centre, so states at a band's very edge aren't sampled; a negative barrier means that the Fermi level lies in the band, and its size is rough", "VASP supplied the band edges' small steps from the k-mesh to the true extrema, and the spin–orbit shift", "in choosing the cells, any more or less N than a stoichiometric face has was priced at whichever end of the semiconductor's range of chemical potentials favours it least", "the search could add or remove outer atoms, so the element that meets the contact needn't be the one that usually ends this face"], "electron_barrier_eV": 1.36, "hole_barrier_eV": 1.79, "hse06_band_gap_eV": 3.15, "interface_energy_J_per_m2": 0.31, "interface_energy_with_no_reservoir_J_per_m2": 0.78, "values_are": "means over the cells", "cells_without_a_result": 0, "barrier_standard_error_eV": 0.27, "barrier_standard_error_is": "from the 0.27 eV by which such a contact's cells usually scatter", "chemical_potentials_against_the_elements_eV": {"Ga": -0.65, "N": -0.65, "Be": -0.13, "Au": -0.13}, "cells": [{"contact_face": "(111)", "contact_strains_percent": [-3.8, -3.8], "area_angstrom2": 35.2, "formula": "Au16Be22Ga32N34", "electron_barrier_eV": 1.36, "hole_barrier_eV": 1.79, "interface_energy_J_per_m2": 0.31, "rough_electron_barrier_at_the_opposite_face_eV": 0.37, "k_mesh": [6, 6, 1], "largest_force_eV_per_angstrom": 0.105, "relaxation_settled": true, "thickest_mixed_layer_angstrom": 0.0, "contact_atoms": 38, "contact_atoms_over_3.6_angstrom_from_the_semiconductors": 21, "structure_from_the_learned_potential": {"lattice_angstrom": [[6.377, 0.0, 0.0], [3.188, 5.523, 0.0], [0.799, -2.202, 34.676]], "species": ["Be", "Be", "Be", "Au", "Au", "Au", "Au", "Be", "Be", "Be", "Be", "Be", "N", "N", "Be", "N", "Ga", "Ga", "N", "N", "N", "Ga", "Ga", "Ga", "Ga", "Ga", "Ga", "N", "N", "N", "N", "Ga", "Ga", "Ga", "Ga", "N", "N", "N", "N", "Ga", "Ga", "Ga", "Ga", "N", "N", "N", "N", "Ga", "Ga", "Ga", "Ga", "N", "N", "N", "N", "Ga", "Ga", "Ga", "Ga", "N", "N", "N", "N", "Ga", "Ga", "Ga", "Ga", "N", "N", "N", "N", "Ga", "Ga", "Ga", "Ga", "N", "N", "N", "N", "Be", "Be", "Be", "Be", "Au", "Au", "Au", "Au", "Be", "Be", "Be", "Be", "Au", "Au", "Au", "Be", "Au", "Be", "Be", "Be", "Au", "Au", "Au", "Be", "Au"], "cartesian_positions_angstrom": [[3.709, 3.845, -13.558], [7.731, 2.864, -13.232], [8.055, 5.39, -13.549], [3.361, 1.469, -12.796], [0.622, 0.566, -12.673], [6.558, 3.464, -10.854], [2.894, 3.828, -11.217], [7.684, 5.579, -11.282], [4.817, 4.909, -10.752], [1.892, 1.796, -10.992], [4.541, 2.356, -10.65], [6.376, 0.885, -10.328], [4.715, 0.925, -9.878], [1.64, 0.734, -9.796], [3.216, 0.174, -9.466], [6.4, 5.496, -7.588], [1.533, 0.939, -7.895], [4.865, 0.96, -7.928], [6.372, -0.067, -7.408], [7.977, 2.794, -7.476], [4.755, 2.803, -7.468], [3.164, 3.678, -8.322], [6.365, 3.585, -8.209], [-0.001, -0.031, -5.459], [1.601, 2.786, -5.507], [3.2, -0.013, -5.504], [4.774, 2.788, -5.504], [4.781, 0.928, -4.91], [6.377, 3.686, -4.893], [1.603, 0.921, -4.92], [3.186, 3.67, -4.859], [4.783, 0.92, -2.917], [6.377, 3.682, -2.917], [1.594, 0.92, -2.917], [3.188, 3.682, -2.917], [0.0, 0.0, -2.277], [1.594, 2.761, -2.277], [3.188, 0.0, -2.277], [4.783, 2.761, -2.277], [0.0, 0.0, -0.32], [1.594, 2.761, -0.32], [3.188, 0.0, -0.32], [4.783, 2.761, -0.32], [4.783, 0.92, 0.32], [6.377, 3.682, 0.32], [1.594, 0.92, 0.32], [3.188, 3.682, 0.32], [4.783, 0.92, 2.277], [6.377, 3.682, 2.277], [1.594, 0.92, 2.277], [3.188, 3.682, 2.277], [0.0, 0.0, 2.917], [1.594, 2.761, 2.917], [3.188, 0.0, 2.917], [4.783, 2.761, 2.917], [0.001, 0.003, 4.86], [1.593, 2.763, 4.867], [3.192, 0.001, 4.867], [4.784, 2.767, 4.867], [4.787, 0.924, 5.509], [6.377, 3.684, 5.516], [1.593, 0.918, 5.509], [3.185, 3.687, 5.508], [4.792, 0.931, 7.451], [3.178, 3.69, 7.451], [1.596, 0.913, 7.451], [6.378, 3.685, 7.468], [4.766, 2.772, 8.094], [3.202, 0.014, 8.094], [1.597, 2.747, 8.095], [3.188, 5.526, 8.13], [4.741, 2.793, 10.033], [1.595, 2.716, 10.033], [3.234, 0.029, 10.033], [3.189, 5.529, 10.088], [6.378, 3.685, 10.549], [1.629, 0.881, 10.735], [4.804, 0.978, 10.734], [3.134, 3.68, 10.735], [6.381, 3.684, 12.101], [1.718, 0.712, 12.346], [4.908, 1.141, 12.346], [2.938, 3.694, 12.346], [3.186, 1.848, 14.03], [7.562, 4.83, 13.689], [4.8, 4.139, 13.694], [6.775, 2.092, 13.704], [0.001, 0.004, 14.521], [5.793, 5.259, 15.632], [7.992, 3.382, 15.635], [5.286, 2.386, 15.625], [1.014, 1.275, 16.453], [4.74, 0.24, 16.431], [3.765, 3.976, 16.421], [3.175, 1.826, 17.224], [6.357, 3.663, 17.524], [5.772, 1.457, 18.405], [4.714, 5.336, 18.341], [8.56, 4.244, 18.357], [4.14, 3.185, 19.244], [1.583, 2.044, 19.324], [3.787, 0.329, 19.218], [6.344, 3.585, 20.09], [6.347, 0.171, 20.42]]}, "structure_relaxed_in_r2scan": {"lattice_angstrom": [[6.377, 0.0, 0.0], [3.188, 5.523, 0.0], [1.024, -2.016, 34.695]], "species": ["Be", "Be", "Be", "Au", "Au", "Au", "Au", "Be", "Be", "Be", "Be", "Be", "N", "N", "Be", "N", "Ga", "Ga", "N", "N", "N", "Ga", "Ga", "Ga", "Ga", "Ga", "Ga", "N", "N", "N", "N", "Ga", "Ga", "Ga", "Ga", "N", "N", "N", "N", "Ga", "Ga", "Ga", "Ga", "N", "N", "N", "N", "Ga", "Ga", "Ga", "Ga", "N", "N", "N", "N", "Ga", "Ga", "Ga", "Ga", "N", "N", "N", "N", "Ga", "Ga", "Ga", "Ga", "N", "N", "N", "N", "Ga", "Ga", "Ga", "Ga", "N", "N", "N", "N", "Be", "Be", "Be", "Be", "Au", "Au", "Au", "Au", "Be", "Be", "Be", "Be", "Au", "Au", "Au", "Be", "Au", "Be", "Be", "Be", "Au", "Au", "Au", "Be", "Au"], "cartesian_positions_angstrom": [[3.671, 3.596, -13.643], [7.742, 2.484, -13.544], [7.984, 4.903, -13.366], [3.31, 1.135, -12.738], [0.521, 0.405, -12.759], [6.623, 3.736, -10.779], [2.924, 3.661, -11.336], [8.09, 5.618, -11.284], [4.676, 4.956, -10.718], [1.623, 1.841, -11.26], [4.683, 2.564, -10.56], [6.403, 1.226, -10.284], [4.812, 1.056, -9.909], [1.608, 0.852, -9.887], [3.21, 0.726, -10.32], [6.39, 5.513, -7.434], [1.602, 0.936, -7.98], [4.803, 0.925, -7.984], [6.386, -0.031, -7.449], [7.974, 2.802, -7.489], [4.77, 2.798, -7.486], [3.172, 3.692, -8.316], [6.371, 3.698, -8.164], [0.005, -0.015, -5.501], [1.601, 2.786, -5.524], [3.196, -0.004, -5.482], [4.779, 2.786, -5.525], [4.791, 0.934, -4.88], [6.379, 3.682, -4.867], [1.597, 0.932, -4.883], [3.19, 3.681, -4.861], [4.783, 0.92, -2.917], [6.377, 3.682, -2.917], [1.594, 0.92, -2.917], [3.188, 3.682, -2.917], [0.0, 0.0, -2.277], [1.594, 2.761, -2.277], [3.188, 0.0, -2.277], [4.783, 2.761, -2.277], [0.0, 0.0, -0.32], [1.594, 2.761, -0.32], [3.188, 0.0, -0.32], [4.783, 2.761, -0.32], [4.783, 0.92, 0.32], [6.377, 3.682, 0.32], [1.594, 0.92, 0.32], [3.188, 3.682, 0.32], [4.783, 0.92, 2.277], [6.377, 3.682, 2.277], [1.594, 0.92, 2.277], [3.188, 3.682, 2.277], [0.0, 0.0, 2.917], [1.594, 2.761, 2.917], [3.188, 0.0, 2.917], [4.783, 2.761, 2.917], [-0.0, 0.004, 4.871], [1.589, 2.764, 4.877], [3.192, 0.001, 4.878], [4.783, 2.77, 4.877], [4.786, 0.928, 5.5], [6.376, 3.686, 5.516], [1.594, 0.92, 5.498], [3.183, 3.688, 5.498], [4.785, 0.939, 7.458], [3.167, 3.686, 7.454], [1.595, 0.914, 7.455], [6.368, 3.687, 7.488], [4.752, 2.777, 8.088], [3.2, 0.02, 8.084], [1.588, 2.745, 8.085], [3.184, 5.526, 8.1], [4.716, 2.81, 10.053], [1.582, 2.709, 10.047], [3.243, 0.041, 10.045], [3.188, 5.526, 10.06], [6.364, 3.695, 10.52], [1.628, 0.869, 10.725], [4.821, 0.996, 10.711], [3.1, 3.692, 10.743], [6.395, 3.699, 12.068], [1.597, 0.624, 12.345], [5.086, 1.062, 12.322], [2.84, 3.849, 12.377], [3.178, 1.91, 14.477], [7.371, 4.983, 13.647], [4.742, 4.064, 13.655], [6.903, 2.181, 13.66], [-0.088, 0.066, 14.158], [5.837, 5.071, 15.692], [7.889, 3.433, 15.607], [5.392, 2.429, 15.595], [1.064, 1.212, 16.393], [4.767, 0.232, 16.385], [3.767, 3.964, 16.428], [3.182, 1.804, 17.258], [6.396, 3.536, 17.556], [5.869, 1.314, 18.339], [4.807, 5.298, 18.242], [8.57, 4.2, 18.261], [4.123, 3.131, 19.234], [1.58, 2.032, 19.423], [3.826, 0.287, 19.158], [6.315, 3.67, 20.081], [6.367, 0.067, 20.385]]}}], "notes_on_the_results": {"notes": ["the search could add or remove atoms at the chemical potentials given, as if from a reservoir, and the interface energy includes what that gained; had the two crystals been their only source, with pure elements left over, the same cells would give 0.78 J/m², or less if those elements reacted in turn"]}, "run_times": ["structure search with the learned potential PET-MAD (104 atoms): 505 s on 16 vCPUs (Intel Xeon).", "r²SCAN relaxation in our DFT code (104 atoms): 107 s on 16 vCPUs (Intel Xeon).", "r²SCAN single point in our DFT code (104 atoms): 624 s on 16 vCPUs (Intel Xeon)."]}